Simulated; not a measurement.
{"formula": "Ca2LaGaN", "space_group": "P4/mmm", "property": "magnetic ground state among collinear orders", "method": {"name": "r²SCAN", "program": "dft", "known_error": "On metals with no moment on V to Ni or in an f shell in our tests, it told rightly whether a magnet has a net moment or is an antiferromagnet in 4 of 7, gave moments to 7 of 18 that have no magnetic order, and made weak magnets' moments several times too large. Its competing phases and elements may have used any of our builds. Put on one zero, their energies agreed within 0.13 meV per atom in nine of ten, but about one magnetic run in fifty ended in another state."}, "notes": ["The moments are spins alone, and a site's is that within a sphere whose radius is about 0.4 of its atom's shortest bond."], "caution": "Some of these results are doubtful; see the notes after them.", "values": {"magnetic_order": "antiferromagnetic", "kind_of_order_is_decided_in_this_method": true, "net_moment_μB_per_formula_unit": 0.0, "site_moments_μB": {"Ga": [0.21, -0.21]}, "list_of_orders": [{"order": "the ground state's order (spins opposed in 3/4 of the Ga–Ga pairs at 4.86 Å)", "energy_meV_per_magnetic_atom": -13.0}, {"order": "spins opposed in half of the Ga–Ga pairs at 4.86 Å", "energy_meV_per_magnetic_atom": -9.8}, {"order": "spins opposed in all of the Ga–Ga pairs at 4.86 Å", "energy_meV_per_magnetic_atom": -7.6}, {"order": "parallel spins (0.1 μB on Ga)", "energy_meV_per_magnetic_atom": -3.9}, {"order": "no moments", "energy_meV_per_magnetic_atom": 0}]}, "structure": {"cell": {"a": 4.859, "c": 5.048}, "sites": [["Ca", "2e", 0, 0.5, 0.5], ["La", "1a", 0, 0, 0], ["Ga", "1c", 0.5, 0.5, 0], ["N", "1b", 0, 0, 0.5]], "relaxed_in": "r²SCAN", "starting_structure": "a calculated one from the Alexandria database"}, "ground_state": {"method": "r²SCAN", "program": "dft", "energy_above_hull_meV_per_atom": 14}, "notes_on_the_results": {"notes": ["By their coarse meshes of k-points, the list's energies can be several meV off.", "Spins are opposed in 3/4 of the Ga–Ga pairs at 4.86 Å and in none at 5.05 Å. The spins form (210) layers 2.2 Å apart, two up and two down. Only some starts reach its moments, and DFT often gives such a metal moments that the real one lacks, so this one's may not be real.", "This is the lowest state found from eight collinear starts. The list's distances and energies, per Ga, are from rougher runs with fewer k-points, on the structure relaxed from parallel spins. With the two compared states relaxed and with the full k-points, this state lies 7.4 meV per Ga below the state without moments.", "In its magnetic order, a distortion strains the crystal by up to 0.2%, which is averaged out in the structure that is given."]}}